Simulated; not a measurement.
{"material": "amorphous Be₀.₆Zr₀.₄O₁.₄ on GaN", "family": "amorphous insulators on GaN and silicon carbide", "design": {"channel": "GaN", "host": "Be", "guest": "Zr", "share": 0.4, "nitrogen": 0}, "what": "one periodic stack of amorphous Be₀.₆Zr₀.₄O₁.₄ and GaN(0001), with two interfaces", "formula": "Be32Ga120Zr21H18N120O83", "method": "Quenched from the melt with the learned potential PET-MAD, and partly relaxed in r²SCAN with the channel's inner planes held. The barriers use this stack's line-up, HSE06 edges for the channel, and dielectric-dependent PBE0 edges for the vibrating glass. The channel is two mirrored halves, whose backs are capped with hydrogen and face each other across a gap.", "check_against_measurements": {"summary": "Barriers for holes were compared with 18 photoemission values from three groups, mostly of simple oxides on GaN. A change of insulator within one group's values was 0.63 eV off, against 1.03 eV for predicting no change, but among the metal oxides alone it was hardly better than predicting no change. Barriers for electrons failed the same check (1.6 eV off, no better than no change), and oxynitrides, the interface's own dipole and the other properties are unchecked.", "properties": {"barrier for holes": {"bar": "missed, with an error in a change of 0.63 eV, where 0.5 was allowed and predicting no change gives 1.03", "least_change_taken_as_resolved": "0.65 eV"}}, "failed": {"barrier for electrons": "an error in a change of 1.63 eV, against a bar of 0.50 and 1.60 for predicting no change"}}, "known_limit": "Against 12 measured cases on GaN and SiC, ten of this method's conduction edges were within about 0.8 eV, as often high as low. MgO's was about 3 eV too low, and that of an oxide of Al and Ti 1.5 eV too high. So a change in the barrier for electrons between insulators was no better than predicting none.", "caveats": ["By our own rule, a cell is partly crystallised if its cations' strongest Bragg peak is over half a perfect crystal's. Glassy ones have 0.15 to 0.4 of it, and some lie between.", "The hybrid's gaps of these glasses can miss those of real films by about 2 eV either way. Silica's is 9.9 eV against a measured 8.9 (Afanas'ev and Stesmans, 2000), and MgO's barriers on GaN are 2.3 eV for holes and 0.1 for electrons, against a measured 1.2 and 2.8 (Supardan and colleagues, 2019)."], "quench_ps": 13.8, "partly_crystallised": false, "strongest_bragg_peak_of_the_cations": 0.177, "barriers_ev": {"electrons": 1.778, "holes": 1.515}, "r2scan_gap_at_one_k_point_ev": 2.394, "largest_force_left_ev_angstrom": 0.104, "structure_from_learned_potential": {"lattice_angstrom": [[9.567, 5.524, 0.0], [-9.567, 5.524, 0.0], [0.0, 0.0, 44.227]], "sites_fractional": [["Ga", 0.0006, 0.4966, 0.6354], ["Ga", 0.1601, 0.8314, 0.6359], ["Ga", 0.9973, 0.0024, 0.6337], ["Ga", 0.1713, 0.336, 0.6354], ["Ga", 0.3358, 0.6679, 0.6325], ["Ga", 0.327, 0.1601, 0.638], ["Ga", 0.4984, 0.498, 0.633], ["Ga", 0.6682, 0.8355, 0.6357], ["Ga", 0.4982, 0.0004, 0.6331], ["Ga", 0.6649, 0.3293, 0.6325], ["Ga", 0.8301, 0.6657, 0.634], ["Ga", 0.8305, 0.1658, 0.6306], ["N", 0.1654, 0.6668, 0.621], ["N", 0.3272, 0.9958, 0.6207], ["N", 0.167, 0.1686, 0.6205], ["N", 0.334, 0.4998, 0.6186], ["N", 0.5031, 0.8354, 0.6199], ["N", 0.4949, 0.3277, 0.6209], ["N", 0.6645, 0.6667, 0.6201], ["N", 0.8307, 0.9984, 0.6188], ["N", 0.664, 0.1663, 0.6174], ["N", 0.8344, 0.4997, 0.6206], ["N", 0.9955, 0.8326, 0.6199], ["N", 0.003, 0.3335, 0.6203], ["Ga", 0.1664, 0.6672, 0.5762], ["Ga", 0.332, 0.9998, 0.5764], ["Ga", 0.1674, 0.1674, 0.5764], ["Ga", 0.3332, 0.4995, 0.5752], ["Ga", 0.5013, 0.834, 0.5757], ["Ga", 0.4983, 0.3316, 0.5762], ["Ga", 0.6664, 0.6672, 0.5758], ["Ga", 0.8329, 0.999, 0.5752], ["Ga", 0.6659, 0.1665, 0.5745], ["Ga", 0.8339, 0.5001, 0.5759], ["Ga", 0.9997, 0.8334, 0.5759], ["Ga", 0.0014, 0.334, 0.5758], ["N", 0.0, 0.5, 0.5612], ["N", 0.1667, 0.8333, 0.5612], ["N", 0.0, 0.0, 0.5612], ["N", 0.1667, 0.3333, 0.5612], ["N", 0.3333, 0.6667, 0.5612], ["N", 0.3333, 0.1667, 0.5612], ["N", 0.5, 0.5, 0.5612], ["N", 0.6667, 0.8333, 0.5612], ["N", 0.5, 0.0, 0.5612], ["N", 0.6667, 0.3333, 0.5612], ["N", 0.8333, 0.6667, 0.5612], ["N", 0.8333, 0.1667, 0.5612], ["Ga", 0.0, 0.5, 0.517], ["Ga", 0.1667, 0.8333, 0.517], ["Ga", 0.0, 0.0, 0.517], ["Ga", 0.1667, 0.3333, 0.517], ["Ga", 0.3333, 0.6667, 0.517], ["Ga", 0.3333, 0.1667, 0.517], ["Ga", 0.5, 0.5, 0.517], ["Ga", 0.6667, 0.8333, 0.517], ["Ga", 0.5, 0.0, 0.517], ["Ga", 0.6667, 0.3333, 0.517], ["Ga", 0.8333, 0.6667, 0.517], ["Ga", 0.8333, 0.1667, 0.517], ["N", 0.1667, 0.6667, 0.5025], ["N", 0.3333, 1.0, 0.5025], ["N", 0.1667, 0.1667, 0.5025], ["N", 0.3333, 0.5, 0.5025], ["N", 0.5, 0.8333, 0.5025], ["N", 0.5, 0.3333, 0.5025], ["N", 0.6667, 0.6667, 0.5025], ["N", 0.8333, 1.0, 0.5025], ["N", 0.6667, 0.1667, 0.5025], ["N", 0.8333, 0.5, 0.5025], ["N", 0.0, 0.8333, 0.5025], ["N", 1.0, 0.3333, 0.5025], ["Ga", 0.1667, 0.6667, 0.4582], ["Ga", 0.3333, 1.0, 0.4582], ["Ga", 0.1667, 0.1667, 0.4582], ["Ga", 0.3333, 0.5, 0.4582], ["Ga", 0.5, 0.8333, 0.4582], ["Ga", 0.5, 0.3333, 0.4582], ["Ga", 0.6667, 0.6667, 0.4582], ["Ga", 0.8333, 1.0, 0.4582], ["Ga", 0.6667, 0.1667, 0.4582], ["Ga", 0.8333, 0.5, 0.4582], ["Ga", 0.0, 0.8333, 0.4582], ["Ga", 1.0, 0.3333, 0.4582], ["N", 0.0, 0.5, 0.4438], ["N", 0.1667, 0.8333, 0.4438], ["N", 0.0, 0.0, 0.4438], ["N", 0.1667, 0.3333, 0.4438], ["N", 0.3333, 0.6667, 0.4438], ["N", 0.3333, 0.1667, 0.4438], ["N", 0.5, 0.5, 0.4438], ["N", 0.6667, 0.8333, 0.4438], ["N", 0.5, 0.0, 0.4438], ["N", 0.6667, 0.3333, 0.4438], ["N", 0.8333, 0.6667, 0.4438], ["N", 0.8333, 0.1667, 0.4438], ["Ga", 0.0, 0.5, 0.3995], ["Ga", 0.1667, 0.8333, 0.3995], ["Ga", 0.0, 0.0, 0.3995], ["Ga", 0.1667, 0.3333, 0.3995], ["Ga", 0.3333, 0.6667, 0.3995], ["Ga", 0.3333, 0.1667, 0.3995], ["Ga", 0.5, 0.5, 0.3995], ["Ga", 0.6667, 0.8333, 0.3995], ["Ga", 0.5, 0.0, 0.3995], ["Ga", 0.6667, 0.3333, 0.3995], ["Ga", 0.8333, 0.6667, 0.3995], ["Ga", 0.8333, 0.1667, 0.3995], ["N", 0.1667, 0.6667, 0.385], ["N", 0.3333, 1.0, 0.385], ["N", 0.1667, 0.1667, 0.385], ["N", 0.3333, 0.5, 0.385], ["N", 0.5, 0.8333, 0.385], ["N", 0.5, 0.3333, 0.385], ["N", 0.6667, 0.6667, 0.385], ["N", 0.8333, 1.0, 0.385], ["N", 0.6667, 0.1667, 0.385], ["N", 0.8333, 0.5, 0.385], ["N", 0.0, 0.8333, 0.385], ["N", 1.0, 0.3333, 0.385], ["H", 0.3333, 1.0, 0.362], ["H", 0.1667, 0.1667, 0.362], ["H", 0.3333, 0.5, 0.362], ["H", 0.5, 0.8333, 0.362], ["H", 0.6667, 0.6667, 0.362], ["H", 0.6667, 0.1667, 0.362], ["H", 0.8333, 0.5, 0.362], ["H", 0.0, 0.8333, 0.362], ["H", 1.0, 0.3333, 0.362], ["Ga", 0.999, 0.4988, 0.9999], ["Ga", 0.1703, 0.8309, 0.0021], ["Ga", 0.9968, 0.9845, 0.9971], ["Ga", 0.1717, 0.3277, 0.9988], ["Ga", 0.3313, 0.6613, 0.9991], ["Ga", 0.3359, 0.1658, 0.0017], ["Ga", 0.5007, 0.4994, 0.9986], ["Ga", 0.6681, 0.8331, 0.9993], ["Ga", 0.5052, 0.9971, 0.0026], ["Ga", 0.6653, 0.3283, 0.0015], ["Ga", 0.8288, 0.6606, 0.0011], ["Ga", 0.8347, 0.1625, 0.9997], ["N", 0.1662, 0.6623, 0.0148], ["N", 0.3372, 0.9992, 0.0152], ["N", 0.1622, 0.1568, 0.0132], ["N", 0.3319, 0.4954, 0.0142], ["N", 0.4981, 0.8264, 0.0146], ["N", 0.5006, 0.3338, 0.0149], ["N", 0.6643, 0.666, 0.0145], ["N", 0.8383, 0.9974, 0.014], ["N", 0.6709, 0.1651, 0.0157], ["N", 0.8332, 0.4959, 0.0151], ["N", 0.9999, 0.8246, 0.0152], ["N", 0.004, 0.332, 0.0124], ["Ga", 0.1668, 0.6659, 0.0588], ["Ga", 0.334, 0.0001, 0.0593], ["Ga", 0.1649, 0.1648, 0.058], ["Ga", 0.3333, 0.4994, 0.0582], ["Ga", 0.4998, 0.8316, 0.0586], ["Ga", 0.5003, 0.3343, 0.0588], ["Ga", 0.6659, 0.6667, 0.0584], ["Ga", 0.8345, 0.9995, 0.0581], ["Ga", 0.6678, 0.1669, 0.0592], ["Ga", 0.8338, 0.5, 0.0589], ["Ga", 0.9997, 0.8327, 0.0588], ["Ga", 0.0008, 0.3332, 0.0578], ["N", 0.0, 0.5, 0.0732], ["N", 0.1667, 0.8333, 0.0732], ["N", 0.0, 0.0, 0.0732], ["N", 0.1667, 0.3333, 0.0732], ["N", 0.3333, 0.6667, 0.0732], ["N", 0.3333, 0.1667, 0.0732], ["N", 0.5, 0.5, 0.0732], ["N", 0.6667, 0.8333, 0.0732], ["N", 0.5, 0.0, 0.0732], ["N", 0.6667, 0.3333, 0.0732], ["N", 0.8333, 0.6667, 0.0732], ["N", 0.8333, 0.1667, 0.0732], ["Ga", 0.0, 0.5, 0.1174], ["Ga", 0.1667, 0.8333, 0.1174], ["Ga", 0.0, 0.0, 0.1174], ["Ga", 0.1667, 0.3333, 0.1174], ["Ga", 0.3333, 0.6667, 0.1174], ["Ga", 0.3333, 0.1667, 0.1174], ["Ga", 0.5, 0.5, 0.1174], ["Ga", 0.6667, 0.8333, 0.1174], ["Ga", 0.5, 0.0, 0.1174], ["Ga", 0.6667, 0.3333, 0.1174], ["Ga", 0.8333, 0.6667, 0.1174], ["Ga", 0.8333, 0.1667, 0.1174], ["N", 0.1667, 0.6667, 0.1319], ["N", 0.3333, 1.0, 0.1319], ["N", 0.1667, 0.1667, 0.1319], ["N", 0.3333, 0.5, 0.1319], ["N", 0.5, 0.8333, 0.1319], ["N", 0.5, 0.3333, 0.1319], ["N", 0.6667, 0.6667, 0.1319], ["N", 0.8333, 1.0, 0.1319], ["N", 0.6667, 0.1667, 0.1319], ["N", 0.8333, 0.5, 0.1319], ["N", 0.0, 0.8333, 0.1319], ["N", 1.0, 0.3333, 0.1319], ["Ga", 0.1667, 0.6667, 0.1762], ["Ga", 0.3333, 1.0, 0.1762], ["Ga", 0.1667, 0.1667, 0.1762], ["Ga", 0.3333, 0.5, 0.1762], ["Ga", 0.5, 0.8333, 0.1762], ["Ga", 0.5, 0.3333, 0.1762], ["Ga", 0.6667, 0.6667, 0.1762], ["Ga", 0.8333, 1.0, 0.1762], ["Ga", 0.6667, 0.1667, 0.1762], ["Ga", 0.8333, 0.5, 0.1762], ["Ga", 0.0, 0.8333, 0.1762], ["Ga", 1.0, 0.3333, 0.1762], ["N", 0.0, 0.5, 0.1906], ["N", 0.1667, 0.8333, 0.1906], ["N", 0.0, 0.0, 0.1906], ["N", 0.1667, 0.3333, 0.1906], ["N", 0.3333, 0.6667, 0.1906], ["N", 0.3333, 0.1667, 0.1906], ["N", 0.5, 0.5, 0.1906], ["N", 0.6667, 0.8333, 0.1906], ["N", 0.5, 0.0, 0.1906], ["N", 0.6667, 0.3333, 0.1906], ["N", 0.8333, 0.6667, 0.1906], ["N", 0.8333, 0.1667, 0.1906], ["Ga", 0.0, 0.5, 0.2349], ["Ga", 0.1667, 0.8333, 0.2349], ["Ga", 0.0, 0.0, 0.2349], ["Ga", 0.1667, 0.3333, 0.2349], ["Ga", 0.3333, 0.6667, 0.2349], ["Ga", 0.3333, 0.1667, 0.2349], ["Ga", 0.5, 0.5, 0.2349], ["Ga", 0.6667, 0.8333, 0.2349], ["Ga", 0.5, 0.0, 0.2349], ["Ga", 0.6667, 0.3333, 0.2349], ["Ga", 0.8333, 0.6667, 0.2349], ["Ga", 0.8333, 0.1667, 0.2349], ["N", 0.1667, 0.6667, 0.2494], ["N", 0.3333, 1.0, 0.2494], ["N", 0.1667, 0.1667, 0.2494], ["N", 0.3333, 0.5, 0.2494], ["N", 0.5, 0.8333, 0.2494], ["N", 0.5, 0.3333, 0.2494], ["N", 0.6667, 0.6667, 0.2494], ["N", 0.8333, 1.0, 0.2494], ["N", 0.6667, 0.1667, 0.2494], ["N", 0.8333, 0.5, 0.2494], ["N", 0.0, 0.8333, 0.2494], ["N", 1.0, 0.3333, 0.2494], ["H", 0.3333, 1.0, 0.2724], ["H", 0.1667, 0.1667, 0.2724], ["H", 0.3333, 0.5, 0.2724], ["H", 0.5, 0.8333, 0.2724], ["H", 0.6667, 0.6667, 0.2724], ["H", 0.6667, 0.1667, 0.2724], ["H", 0.8333, 0.5, 0.2724], ["H", 0.0, 0.8333, 0.2724], ["H", 1.0, 0.3333, 0.2724], ["O", 0.0482, 0.5463, 0.7875], ["O", 0.3512, 0.5625, 0.7215], ["O", 0.5773, 0.571, 0.8305], ["O", 0.2971, 0.5064, 0.7915], ["Zr", 0.0083, 0.1651, 0.7608], ["O", 0.5218, 0.0306, 0.6732], ["Be", 0.9789, 0.7172, 0.8866], ["O", 0.011, 0.1956, 0.901], ["O", 0.4941, 0.82, 0.8624], ["O", 0.0556, 0.7704, 0.8119], ["O", 0.2015, 0.9905, 0.9173], ["Zr", 0.0035, 0.3067, 0.9322], ["O", 0.6613, 0.3138, 0.6748], ["O", 0.8323, 0.131, 0.8578], ["O", 0.1812, 0.3089, 0.9554], ["O", 0.4443, 0.8355, 0.7224], ["O", 0.2117, 0.2374, 0.789], ["O", 0.5327, 0.0111, 0.9611], ["Zr", 0.3734, 0.5317, 0.9257], ["Be", 0.6746, 0.9541, 0.7803], ["O", 0.7943, 0.4627, 0.8168], ["Be", 0.718, 0.7214, 0.6917], ["O", 0.4609, 0.7537, 0.8038], ["O", 0.2132, 0.3843, 0.6766], ["O", 0.9822, 0.2195, 0.7151], ["O", 0.6416, 0.4226, 0.899], ["O", 0.3448, 0.3051, 0.9095], ["O", 0.3508, 0.842, 0.9072], ["O", 0.9913, 0.5035, 0.9566], ["Zr", 0.7824, 0.4803, 0.9332], ["Be", 0.3674, 0.5156, 0.6852], ["O", 0.6884, 0.9858, 0.8155], ["Be", 0.3838, 0.1548, 0.7299], ["O", 0.9858, 0.7195, 0.9236], ["Zr", 0.478, 0.6449, 0.7616], ["Be", 0.1435, 0.2576, 0.8222], ["O", 0.9562, 0.4112, 0.8516], ["Be", 0.6684, 0.7967, 0.9293], ["O", 0.2284, 0.1209, 0.7408], ["O", 0.5067, 0.1557, 0.9026], ["Be", 0.6778, 0.0128, 0.9476], ["Be", 0.2347, 0.1201, 0.7759], ["O", 0.828, 0.6438, 0.8701], ["O", 0.2695, 0.8082, 0.7727], ["Be", 0.282, 0.2492, 0.9412], ["O", 0.99, 0.916, 0.9579], ["Be", 0.1628, 0.975, 0.8851], ["O", 0.8307, 0.157, 0.9575], ["Be", 0.7805, 0.9862, 0.8408], ["O", 0.7965, 0.4923, 0.7268], ["Zr", 0.1126, 0.4296, 0.7098], ["O", 0.1647, 0.4963, 0.9118], ["Be", 0.117, 0.4421, 0.7868], ["O", 0.9336, 0.9816, 0.7299], ["Zr", 0.626, 0.4427, 0.7015], ["O", 0.8005, 0.6462, 0.6766], ["Be", 0.1918, 0.8651, 0.7942], ["O", 0.518, 0.7297, 0.9173], ["O", 0.6701, 0.8146, 0.7677], ["O", 0.0946, 0.6704, 0.8812], ["O", 0.4888, 0.4775, 0.7698], ["Zr", 0.4308, 0.1392, 0.8309], ["O", 0.7003, 0.8424, 0.6782], ["Be", 0.8734, 0.7773, 0.9396], ["O", 0.0646, 0.123, 0.8437], ["Be", 0.5129, 0.8472, 0.8996], ["O", 0.0074, 0.4949, 0.678], ["Zr", 0.1188, 0.99, 0.7025], ["Be", 0.6651, 0.1694, 0.6842], ["O", 0.2641, 0.3695, 0.8424], ["O", 0.4978, 0.498, 0.6758], ["O", 0.2976, 0.6408, 0.9578], ["Be", 0.9809, 0.1565, 0.8683], ["Zr", 0.6694, 0.411, 0.7727], ["O", 0.6436, 0.0004, 0.9103], ["Be", 0.3454, 0.3595, 0.8724], ["O", 0.8286, 0.6274, 0.7782], ["O", 0.7883, 0.7946, 0.9127], ["O", 0.7992, 0.1582, 0.6712], ["O", 0.5211, 0.3031, 0.7335], ["Be", 0.9434, 0.6061, 0.8003], ["O", 0.1105, 0.3795, 0.7538], ["Be", 0.1435, 0.6531, 0.7633], ["Zr", 0.6658, 0.4811, 0.8508], ["Zr", 0.8374, 0.2892, 0.8203], ["O", 0.5077, 0.2847, 0.8004], ["O", 0.6677, 0.336, 0.9602], ["O", 0.8205, 0.8745, 0.8481], ["Zr", 0.3964, 0.5819, 0.8379], ["O", 0.6606, 0.108, 0.7183], ["Zr", 0.2975, 0.8155, 0.8622], ["Be", 0.5395, 0.8834, 0.829], ["O", 0.009, 0.8009, 0.7313], ["Be", 0.4904, 0.9898, 0.7069], ["O", 0.2012, 0.8432, 0.9598], ["O", 0.2875, 0.1273, 0.6787], ["Be", 0.8359, 0.7985, 0.879], ["O", 0.7309, 0.2683, 0.7752], ["O", 0.7986, 0.0827, 0.7604], ["O", 0.1113, 0.8166, 0.6771], ["Be", 0.3981, 0.9114, 0.7472], ["O", 0.2608, 0.9883, 0.8588], ["O", 0.0128, 0.8733, 0.8759], ["Zr", 0.1556, 0.6624, 0.9307], ["O", 0.4501, 0.2959, 0.8606], ["O", 0.9599, 0.9634, 0.7873], ["O", 0.4763, 0.5001, 0.9579], ["Be", 0.6756, 0.1264, 0.755], ["Be", 0.4838, 0.2931, 0.897], ["O", 0.341, 0.1665, 0.9596], ["O", 0.6419, 0.2123, 0.8461], ["O", 0.2473, 0.0242, 0.7991], ["Be", 0.0848, 0.5431, 0.8614], ["Be", 0.3367, 0.3909, 0.7843], ["O", 0.4192, 0.5229, 0.8806], ["Zr", 0.9762, 0.6387, 0.7046], ["O", 0.6761, 0.6613, 0.7241], ["O", 0.79, 0.638, 0.9601], ["O", 0.8444, 0.3396, 0.9112], ["Zr", 0.806, 0.0379, 0.7047], ["O", 0.3612, 0.6546, 0.6727], ["O", 0.3853, 0.0189, 0.7265], ["O", 0.987, 0.013, 0.6749], ["O", 0.6865, 0.8783, 0.959], ["O", 0.1188, 0.6118, 0.7293], ["Be", 0.4175, 0.8665, 0.7925], ["Be", 0.0969, 0.885, 0.9412], ["Zr", 0.3899, 0.0313, 0.9358], ["Zr", 0.0136, 0.9276, 0.8296], ["O", 0.2309, 0.6206, 0.8457], ["O", 0.5363, 0.9787, 0.7703], ["Zr", 0.8427, 0.7948, 0.7567], ["Be", 0.3824, 0.7053, 0.7048], ["O", 0.419, 0.9383, 0.8245], ["Zr", 0.7037, 0.178, 0.8882], ["O", 0.0165, 0.2831, 0.8041]]}, "structure_after_r2scan": {"lattice_angstrom": [[9.567, 5.524, 0.0], [-9.567, 5.524, 0.0], [0.0, 0.0, 44.227]], "sites_fractional": [["Ga", 0.0004, 0.4985, 0.6356], ["Ga", 0.1598, 0.8333, 0.6359], ["Ga", 0.9973, 0.0042, 0.6338], ["Ga", 0.1713, 0.3381, 0.6354], ["Ga", 0.3361, 0.6702, 0.6325], ["Ga", 0.3267, 0.1618, 0.6379], ["Ga", 0.4983, 0.5002, 0.6331], ["Ga", 0.6682, 0.8374, 0.6356], ["Ga", 0.4979, 0.0021, 0.6332], ["Ga", 0.665, 0.3312, 0.6326], ["Ga", 0.83, 0.6676, 0.6339], ["Ga", 0.8305, 0.1676, 0.6307], ["N", 0.1654, 0.6684, 0.6211], ["N", 0.327, 0.9976, 0.6207], ["N", 0.1671, 0.1705, 0.6205], ["N", 0.3341, 0.5018, 0.6186], ["N", 0.5035, 0.8376, 0.6198], ["N", 0.4951, 0.3299, 0.621], ["N", 0.6645, 0.6688, 0.62], ["N", 0.8309, 0.0004, 0.6188], ["N", 0.6638, 0.1681, 0.6174], ["N", 0.8344, 0.5013, 0.6206], ["N", 0.9955, 0.8345, 0.6199], ["N", 0.003, 0.3354, 0.6204], ["Ga", 0.1663, 0.6674, 0.5763], ["Ga", 0.332, 0.9999, 0.5764], ["Ga", 0.1674, 0.1677, 0.5764], ["Ga", 0.3332, 0.4997, 0.5752], ["Ga", 0.5014, 0.8344, 0.5757], ["Ga", 0.4983, 0.3319, 0.5763], ["Ga", 0.6664, 0.6675, 0.5758], ["Ga", 0.8329, 0.9992, 0.5753], ["Ga", 0.6658, 0.1667, 0.5745], ["Ga", 0.8339, 0.5004, 0.576], ["Ga", 0.9997, 0.8337, 0.5759], ["Ga", 0.0016, 0.3344, 0.5759], ["N", 0.0, 0.5, 0.5612], ["N", 0.1667, 0.8333, 0.5612], ["N", 0.0, 0.0, 0.5612], ["N", 0.1667, 0.3333, 0.5612], ["N", 0.3333, 0.6667, 0.5612], ["N", 0.3333, 0.1667, 0.5612], ["N", 0.5, 0.5, 0.5612], ["N", 0.6667, 0.8333, 0.5612], ["N", 0.5, 0.0, 0.5612], ["N", 0.6667, 0.3333, 0.5612], ["N", 0.8333, 0.6667, 0.5612], ["N", 0.8333, 0.1667, 0.5612], ["Ga", 0.0, 0.5, 0.517], ["Ga", 0.1667, 0.8333, 0.517], ["Ga", 0.0, 0.0, 0.517], ["Ga", 0.1667, 0.3333, 0.517], ["Ga", 0.3333, 0.6667, 0.517], ["Ga", 0.3333, 0.1667, 0.517], ["Ga", 0.5, 0.5, 0.517], ["Ga", 0.6667, 0.8333, 0.517], ["Ga", 0.5, 0.0, 0.517], ["Ga", 0.6667, 0.3333, 0.517], ["Ga", 0.8333, 0.6667, 0.517], ["Ga", 0.8333, 0.1667, 0.517], ["N", 0.1667, 0.6667, 0.5025], ["N", 0.3333, 1.0, 0.5025], ["N", 0.1667, 0.1667, 0.5025], ["N", 0.3333, 0.5, 0.5025], ["N", 0.5, 0.8333, 0.5025], ["N", 0.5, 0.3333, 0.5025], ["N", 0.6667, 0.6667, 0.5025], ["N", 0.8333, 1.0, 0.5025], ["N", 0.6667, 0.1667, 0.5025], ["N", 0.8333, 0.5, 0.5025], ["N", 0.0, 0.8333, 0.5025], ["N", 1.0, 0.3333, 0.5025], ["Ga", 0.1667, 0.6667, 0.4582], ["Ga", 0.3333, 1.0, 0.4582], ["Ga", 0.1667, 0.1667, 0.4582], ["Ga", 0.3333, 0.5, 0.4582], ["Ga", 0.5, 0.8333, 0.4582], ["Ga", 0.5, 0.3333, 0.4582], ["Ga", 0.6667, 0.6667, 0.4582], ["Ga", 0.8333, 1.0, 0.4582], ["Ga", 0.6667, 0.1667, 0.4582], ["Ga", 0.8333, 0.5, 0.4582], ["Ga", 0.0, 0.8333, 0.4582], ["Ga", 1.0, 0.3333, 0.4582], ["N", 0.0, 0.5, 0.4438], ["N", 0.1667, 0.8333, 0.4438], ["N", 0.0, 0.0, 0.4438], ["N", 0.1667, 0.3333, 0.4438], ["N", 0.3333, 0.6667, 0.4438], ["N", 0.3333, 0.1667, 0.4438], ["N", 0.5, 0.5, 0.4438], ["N", 0.6667, 0.8333, 0.4438], ["N", 0.5, 0.0, 0.4438], ["N", 0.6667, 0.3333, 0.4438], ["N", 0.8333, 0.6667, 0.4438], ["N", 0.8333, 0.1667, 0.4438], ["Ga", 0.0, 0.5, 0.3995], ["Ga", 0.1667, 0.8333, 0.3995], ["Ga", 0.0, 0.0, 0.3995], ["Ga", 0.1667, 0.3333, 0.3995], ["Ga", 0.3333, 0.6667, 0.3995], ["Ga", 0.3333, 0.1667, 0.3995], ["Ga", 0.5, 0.5, 0.3995], ["Ga", 0.6667, 0.8333, 0.3995], ["Ga", 0.5, 0.0, 0.3995], ["Ga", 0.6667, 0.3333, 0.3995], ["Ga", 0.8333, 0.6667, 0.3995], ["Ga", 0.8333, 0.1667, 0.3995], ["N", 0.1667, 0.6667, 0.385], ["N", 0.3333, 1.0, 0.385], ["N", 0.1667, 0.1667, 0.385], ["N", 0.3333, 0.5, 0.385], ["N", 0.5, 0.8333, 0.385], ["N", 0.5, 0.3333, 0.385], ["N", 0.6667, 0.6667, 0.385], ["N", 0.8333, 1.0, 0.385], ["N", 0.6667, 0.1667, 0.385], ["N", 0.8333, 0.5, 0.385], ["N", 0.0, 0.8333, 0.385], ["N", 1.0, 0.3333, 0.385], ["H", 0.3333, 1.0, 0.362], ["H", 0.1667, 0.1667, 0.362], ["H", 0.3333, 0.5, 0.362], ["H", 0.5, 0.8333, 0.362], ["H", 0.6667, 0.6667, 0.362], ["H", 0.6667, 0.1667, 0.362], ["H", 0.8333, 0.5, 0.362], ["H", 0.0, 0.8333, 0.362], ["H", 1.0, 0.3333, 0.362], ["Ga", 0.9998, 0.5015, 1.0], ["Ga", 0.1713, 0.8335, 0.0021], ["Ga", 0.9979, 0.9869, 0.9974], ["Ga", 0.1726, 0.3297, 0.9989], ["Ga", 0.332, 0.6635, 0.9993], ["Ga", 0.337, 0.1684, 0.0015], ["Ga", 0.5016, 0.5022, 0.9986], ["Ga", 0.669, 0.8364, 0.9993], ["Ga", 0.5058, 0.9997, 0.0025], ["Ga", 0.6665, 0.3309, 0.0015], ["Ga", 0.8296, 0.6629, 0.0013], ["Ga", 0.8359, 0.1651, 0.9998], ["N", 0.1672, 0.6648, 0.0148], ["N", 0.3382, 0.0018, 0.0152], ["N", 0.1635, 0.1591, 0.0133], ["N", 0.3327, 0.4975, 0.0142], ["N", 0.4989, 0.829, 0.0145], ["N", 0.5018, 0.3364, 0.0149], ["N", 0.6653, 0.6688, 0.0145], ["N", 0.8395, 0.0001, 0.0141], ["N", 0.672, 0.1674, 0.0157], ["N", 0.834, 0.4983, 0.0152], ["N", 0.0009, 0.8266, 0.0153], ["N", 0.0052, 0.3346, 0.0124], ["Ga", 0.1668, 0.6662, 0.0588], ["Ga", 0.3341, 0.0006, 0.0592], ["Ga", 0.1651, 0.1651, 0.058], ["Ga", 0.3333, 0.4997, 0.0582], ["Ga", 0.4998, 0.8319, 0.0586], ["Ga", 0.5004, 0.3346, 0.0587], ["Ga", 0.6658, 0.667, 0.0584], ["Ga", 0.8346, 0.9999, 0.0581], ["Ga", 0.6679, 0.1672, 0.0592], ["Ga", 0.8338, 0.5002, 0.0589], ["Ga", 0.9998, 0.8328, 0.0589], ["Ga", 0.001, 0.3336, 0.0578], ["N", 0.0, 0.5, 0.0732], ["N", 0.1667, 0.8333, 0.0732], ["N", 0.0, 0.0, 0.0732], ["N", 0.1667, 0.3333, 0.0732], ["N", 0.3333, 0.6667, 0.0732], ["N", 0.3333, 0.1667, 0.0732], ["N", 0.5, 0.5, 0.0732], ["N", 0.6667, 0.8333, 0.0732], ["N", 0.5, 0.0, 0.0732], ["N", 0.6667, 0.3333, 0.0732], ["N", 0.8333, 0.6667, 0.0732], ["N", 0.8333, 0.1667, 0.0732], ["Ga", 0.0, 0.5, 0.1174], ["Ga", 0.1667, 0.8333, 0.1174], ["Ga", 0.0, 0.0, 0.1174], ["Ga", 0.1667, 0.3333, 0.1174], ["Ga", 0.3333, 0.6667, 0.1174], ["Ga", 0.3333, 0.1667, 0.1174], ["Ga", 0.5, 0.5, 0.1174], ["Ga", 0.6667, 0.8333, 0.1174], ["Ga", 0.5, 0.0, 0.1174], ["Ga", 0.6667, 0.3333, 0.1174], ["Ga", 0.8333, 0.6667, 0.1174], ["Ga", 0.8333, 0.1667, 0.1174], ["N", 0.1667, 0.6667, 0.1319], ["N", 0.3333, 1.0, 0.1319], ["N", 0.1667, 0.1667, 0.1319], ["N", 0.3333, 0.5, 0.1319], ["N", 0.5, 0.8333, 0.1319], ["N", 0.5, 0.3333, 0.1319], ["N", 0.6667, 0.6667, 0.1319], ["N", 0.8333, 1.0, 0.1319], ["N", 0.6667, 0.1667, 0.1319], ["N", 0.8333, 0.5, 0.1319], ["N", 0.0, 0.8333, 0.1319], ["N", 1.0, 0.3333, 0.1319], ["Ga", 0.1667, 0.6667, 0.1762], ["Ga", 0.3333, 1.0, 0.1762], ["Ga", 0.1667, 0.1667, 0.1762], ["Ga", 0.3333, 0.5, 0.1762], ["Ga", 0.5, 0.8333, 0.1762], ["Ga", 0.5, 0.3333, 0.1762], ["Ga", 0.6667, 0.6667, 0.1762], ["Ga", 0.8333, 1.0, 0.1762], ["Ga", 0.6667, 0.1667, 0.1762], ["Ga", 0.8333, 0.5, 0.1762], ["Ga", 0.0, 0.8333, 0.1762], ["Ga", 1.0, 0.3333, 0.1762], ["N", 0.0, 0.5, 0.1906], ["N", 0.1667, 0.8333, 0.1906], ["N", 0.0, 0.0, 0.1906], ["N", 0.1667, 0.3333, 0.1906], ["N", 0.3333, 0.6667, 0.1906], ["N", 0.3333, 0.1667, 0.1906], ["N", 0.5, 0.5, 0.1906], ["N", 0.6667, 0.8333, 0.1906], ["N", 0.5, 0.0, 0.1906], ["N", 0.6667, 0.3333, 0.1906], ["N", 0.8333, 0.6667, 0.1906], ["N", 0.8333, 0.1667, 0.1906], ["Ga", 0.0, 0.5, 0.2349], ["Ga", 0.1667, 0.8333, 0.2349], ["Ga", 0.0, 0.0, 0.2349], ["Ga", 0.1667, 0.3333, 0.2349], ["Ga", 0.3333, 0.6667, 0.2349], ["Ga", 0.3333, 0.1667, 0.2349], ["Ga", 0.5, 0.5, 0.2349], ["Ga", 0.6667, 0.8333, 0.2349], ["Ga", 0.5, 0.0, 0.2349], ["Ga", 0.6667, 0.3333, 0.2349], ["Ga", 0.8333, 0.6667, 0.2349], ["Ga", 0.8333, 0.1667, 0.2349], ["N", 0.1667, 0.6667, 0.2494], ["N", 0.3333, 1.0, 0.2494], ["N", 0.1667, 0.1667, 0.2494], ["N", 0.3333, 0.5, 0.2494], ["N", 0.5, 0.8333, 0.2494], ["N", 0.5, 0.3333, 0.2494], ["N", 0.6667, 0.6667, 0.2494], ["N", 0.8333, 1.0, 0.2494], ["N", 0.6667, 0.1667, 0.2494], ["N", 0.8333, 0.5, 0.2494], ["N", 0.0, 0.8333, 0.2494], ["N", 1.0, 0.3333, 0.2494], ["H", 0.3333, 1.0, 0.2724], ["H", 0.1667, 0.1667, 0.2724], ["H", 0.3333, 0.5, 0.2724], ["H", 0.5, 0.8333, 0.2724], ["H", 0.6667, 0.6667, 0.2724], ["H", 0.6667, 0.1667, 0.2724], ["H", 0.8333, 0.5, 0.2724], ["H", 0.0, 0.8333, 0.2724], ["H", 1.0, 0.3333, 0.2724], ["O", 0.0455, 0.5525, 0.7875], ["O", 0.3475, 0.5649, 0.7214], ["O", 0.5771, 0.5795, 0.8309], ["O", 0.2918, 0.5125, 0.7911], ["Zr", 0.0048, 0.1684, 0.7608], ["O", 0.5205, 0.0335, 0.6732], ["Be", 0.9802, 0.7253, 0.8867], ["O", 0.0103, 0.1992, 0.9007], ["O", 0.4929, 0.8265, 0.8625], ["O", 0.054, 0.7763, 0.8123], ["O", 0.2018, 0.9952, 0.9175], ["Zr", 0.0056, 0.3108, 0.932], ["O", 0.661, 0.3159, 0.6749], ["O", 0.8328, 0.139, 0.8575], ["O", 0.1822, 0.3123, 0.9556], ["O", 0.4409, 0.8377, 0.7227], ["O", 0.2097, 0.2439, 0.7886], ["O", 0.5325, 0.0172, 0.9612], ["Zr", 0.3745, 0.5379, 0.9259], ["Be", 0.6718, 0.9575, 0.7806], ["O", 0.7906, 0.4687, 0.8165], ["Be", 0.7158, 0.7227, 0.6912], ["O", 0.4581, 0.7591, 0.8038], ["O", 0.2119, 0.3882, 0.6766], ["O", 0.9821, 0.2214, 0.7148], ["O", 0.6442, 0.4271, 0.8986], ["O", 0.3465, 0.3103, 0.9094], ["O", 0.3512, 0.8468, 0.9074], ["O", 0.9927, 0.5094, 0.9569], ["Zr", 0.784, 0.4852, 0.9331], ["Be", 0.3657, 0.5193, 0.685], ["O", 0.6856, 0.9883, 0.8158], ["Be", 0.3828, 0.1593, 0.7297], ["O", 0.9866, 0.7258, 0.9238], ["Zr", 0.4732, 0.6503, 0.7614], ["Be", 0.1421, 0.2635, 0.8218], ["O", 0.9529, 0.4202, 0.8517], ["Be", 0.6692, 0.8032, 0.9296], ["O", 0.2282, 0.1247, 0.7409], ["O", 0.5068, 0.1619, 0.9023], ["Be", 0.6788, 0.0199, 0.9476], ["Be", 0.2363, 0.1283, 0.776], ["O", 0.8297, 0.6532, 0.8701], ["O", 0.2668, 0.8145, 0.7729], ["Be", 0.2846, 0.2547, 0.9412], ["O", 0.9912, 0.9203, 0.9582], ["Be", 0.1646, 0.984, 0.8852], ["O", 0.8318, 0.163, 0.9576], ["Be", 0.7782, 0.993, 0.8412], ["O", 0.7947, 0.4964, 0.7268], ["Zr", 0.1099, 0.4318, 0.7099], ["O", 0.1651, 0.5012, 0.9123], ["Be", 0.113, 0.4469, 0.7867], ["O", 0.9319, 0.9851, 0.7301], ["Zr", 0.6254, 0.4456, 0.7012], ["O", 0.7994, 0.6479, 0.6764], ["Be", 0.1892, 0.8721, 0.7941], ["O", 0.5191, 0.7363, 0.9174], ["O", 0.6662, 0.8188, 0.767], ["O", 0.0948, 0.6776, 0.8814], ["O", 0.4853, 0.4847, 0.7699], ["Zr", 0.4306, 0.1463, 0.8308], ["O", 0.6999, 0.8452, 0.6782], ["Be", 0.8748, 0.7815, 0.9399], ["O", 0.0645, 0.129, 0.8433], ["Be", 0.5128, 0.8534, 0.8996], ["O", 0.0069, 0.499, 0.6781], ["Zr", 0.1186, 0.9938, 0.7026], ["Be", 0.6639, 0.1711, 0.684], ["O", 0.264, 0.3747, 0.8419], ["O", 0.4973, 0.5027, 0.6759], ["O", 0.2979, 0.6445, 0.958], ["Be", 0.9802, 0.161, 0.8679], ["Zr", 0.6683, 0.4159, 0.7722], ["O", 0.6433, 0.0075, 0.9102], ["Be", 0.3458, 0.3664, 0.8721], ["O", 0.8279, 0.633, 0.7779], ["O", 0.7892, 0.8003, 0.9134], ["O", 0.7978, 0.1602, 0.6711], ["O", 0.519, 0.3078, 0.7333], ["Be", 0.9417, 0.6129, 0.8], ["O", 0.1027, 0.3822, 0.754], ["Be", 0.1416, 0.659, 0.7633], ["Zr", 0.6674, 0.4908, 0.8509], ["Zr", 0.8369, 0.2978, 0.8201], ["O", 0.5041, 0.2874, 0.7995], ["O", 0.6711, 0.3417, 0.9604], ["O", 0.8203, 0.8842, 0.8495], ["Zr", 0.3941, 0.5872, 0.8378], ["O", 0.6602, 0.1111, 0.7184], ["Zr", 0.2971, 0.822, 0.8622], ["Be", 0.5372, 0.888, 0.829], ["O", 0.0086, 0.8049, 0.7314], ["Be", 0.4892, 0.993, 0.7068], ["O", 0.2021, 0.8472, 0.96], ["O", 0.2863, 0.1299, 0.6786], ["Be", 0.8374, 0.8075, 0.8796], ["O", 0.73, 0.2739, 0.7751], ["O", 0.7966, 0.0875, 0.7611], ["O", 0.111, 0.8198, 0.6771], ["Be", 0.396, 0.9158, 0.7473], ["O", 0.2643, 0.9965, 0.8595], ["O", 0.0149, 0.8815, 0.8762], ["Zr", 0.1559, 0.6676, 0.9309], ["O", 0.4516, 0.3052, 0.8604], ["O", 0.9549, 0.9661, 0.7877], ["O", 0.478, 0.5061, 0.9579], ["Be", 0.6746, 0.1309, 0.7551], ["Be", 0.4849, 0.2989, 0.8964], ["O", 0.3426, 0.1711, 0.9596], ["O", 0.641, 0.2175, 0.8459], ["O", 0.2446, 0.0304, 0.7995], ["Be", 0.0825, 0.5523, 0.8609], ["Be", 0.3324, 0.3979, 0.7838], ["O", 0.414, 0.5286, 0.8807], ["Zr", 0.9769, 0.6441, 0.7046], ["O", 0.6772, 0.6654, 0.7238], ["O", 0.7917, 0.642, 0.9604], ["O", 0.8464, 0.3443, 0.9113], ["Zr", 0.8058, 0.041, 0.7044], ["O", 0.3632, 0.6594, 0.6726], ["O", 0.3847, 0.0233, 0.7264], ["O", 0.9865, 0.0149, 0.6749], ["O", 0.6864, 0.8848, 0.9592], ["O", 0.1179, 0.6161, 0.7295], ["Be", 0.4151, 0.8723, 0.7926], ["Be", 0.0984, 0.8901, 0.9414], ["Zr", 0.3914, 0.0364, 0.9353], ["Zr", 0.01, 0.9324, 0.8296], ["O", 0.2295, 0.6271, 0.8456], ["O", 0.534, 0.9833, 0.7704], ["Zr", 0.8389, 0.7982, 0.7563], ["Be", 0.3801, 0.7083, 0.7047], ["O", 0.4178, 0.9441, 0.8245], ["Zr", 0.7049, 0.1855, 0.8878], ["O", 0.0155, 0.2901, 0.8047]]}, "definitions": "The barrier for holes is the channel's valence edge less the insulator's, and that for electrons is the insulator's conduction edge less the channel's. By our own rule, the glass's valence edge passes over one filled level for every 20 anions, which in oxides usually puts it 0.2 to 0.7 eV under the highest, and with nitrogen can put it further. Its conduction edge passes over up to as many empty levels that are spread over fewer than ten atoms.", "run_times": ["r²SCAN and HSE06 on the channel's crystal (4 atoms): 11 s on 16 vCPUs (Intel Xeon).", "melt, quench and vibrations of the glass with PET-MAD, 6 runs (120 atoms): 2,564 to 3,360 s each on 4 vCPUs (AMD EPYC).", "r²SCAN relaxation of the glass in the DFT code, 6 runs (120 atoms): 174 to 343 s each on 16 vCPUs (AMD EPYC, Intel Xeon).", "levels of the glass in the DFT code, once with HSE06 and twice with dielectric-dependent PBE0, 6 runs (120 atoms): 174 to 747 s each on 16 vCPUs (AMD EPYC, Intel Xeon).", "melt and quench of the insulator on the channel with PET-MAD, 10 runs (304 atoms): 1,406 to 2,972 s each on 16 vCPUs (AMD EPYC).", "r²SCAN relaxation of the stack in the DFT code, 10 runs (394 atoms): 328 to 767 s each on 16 vCPUs (AMD EPYC, Intel Xeon)."]}